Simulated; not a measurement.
{"step": "SiFN(CH3)2* → SiN(CH3)2* + F*", "face": "C54-TiSi₂(111)", "about": "Part of a network of reactions for the thermal atomic layer deposition of TiSi2 on itself. The slab was cut from the crystal at rev-vdW-DF2's lattice (a = 4.805, b = 8.267, c = 8.541 Å), and is 6.9 Å thick, with its lowest 42% of atoms held and Si outermost. In rev-vdW-DF2 it had the lowest surface energy of 26 endings of 9 low-index faces that aren't polar, each in its smallest cell, at chemical potentials midway between those of the film's equilibria with its two neighbouring solids. In rev-vdW-DF2's tests of this slab with Cl, CO and an adatom, a finer k-mesh than the energies' moved an energy of adsorption by up to 0.01 eV (1.1%), a wider cell (where the site was the same) by 0.006 eV (0.5%), and more held layers by 0.04 eV (3.5%), where the percentages are of those energies' mean size. The film is taken to be this form of the crystal, though it may grow in another, or be amorphous.", "method": "Plane-wave PAW DFT in our DFT code. rev-vdW-DF2 made the structures and vibrations, from starts that learned potentials proposed, and r²SCAN+rVV10, optB88-vdW and RPBE are single points on those structures. optB88-vdW is close kin to rev-vdW-DF2, so their agreement shows little, and RPBE has no dispersion, so it binds large fragments too weakly. A star marks what is adsorbed. Each fragment is alone in its cell on a clean face, where a film that grows is crowded and rough. Energies are electronic, with no zero-point energy unless they say so. The slab is Ti24Si48, with its lowest 30 atoms held, in a cell of 1.36 nm² by 25 Å, with a dipole correction. Its k-mesh is 2×2 shifted for structures and 3×3 for energies, which are extrapolated from a Gaussian smearing of 0.2 eV. Each energy had a search for lower electronic states. rev-vdW-DF2's also tested for a magnet, and the other methods have spin only where it found one. Wavenumbers are with the slab held still, so by the reduced mass the stretch of a bond to one of its atoms is too low, by up to about half where that atom is much the lighter. Reactants and products are each at their lowest found, and apart, from runs that aren't among those timed here. Atoms count as bonded within 1.22 times the sum of their covalent radii plus 0.1 Å, and hollows of different stacking aren't told apart.", "search": "The learned potential PET-MAD began 18 scans and 40 guesses with the bonds half made, and refined the lowest, which it also tried at 24 other places. Another learned potential climbed from 32 copies of the lowest tops. DFT tried 4 of the lowest paths, and a lower one may exist. Moves between sites and conformers are taken to be faster than the step. One calculator jumped between all these structures, which is the likely cause of any warning on its trajectory's energy.", "known_errors": ["Against 15 barriers of small molecules on Ru, Rh, Ir and NiAl, derived from measurements (three are those of functionals that match molecular beams, one of them RPBE), the mean absolute error was 0.41 eV (46% of the mean size) in rev-vdW-DF2, 0.50 (55%) in r²SCAN+rVV10, 0.35 (39%) in optB88-vdW and 0.16 (18%) in RPBE. On average rev-vdW-DF2 put the 7 from the gas 0.56 eV (77%) too low, the 5 splittings on the surface 0.29 eV (31%) too low and the 3 recombinations 0.28 eV (22%) too high. In rev-vdW-DF2, 29 differences between them of over 0.2 eV (0.87 on average) were 58% off, and 86% had the right sign. So rev-vdW-DF2 missed our pass mark (0.2 eV and 25%, with differences under 50% off and 85% right in sign). RPBE met it. Trends between faces are barely tested. No measured case had a halogen, a precursor or a large ligand, or was on Mo or a silicide.", "A random 162 steps were searched again on PET-MAD alone, about three times as hard and from another seed. In rev-vdW-DF2 its top was over 0.1 eV lower (about 14% of a typical barrier) in 24, and that much higher in 11. Only 10 of the lower ones were converged saddles that lead to the products, and those were at most 0.5 eV lower.", "As a test of the program alone, VASP made r²SCAN+rVV10 single points on the same structures for 1099 steps of smaller fragments without spin. Its barriers differed from our DFT code's by a mean 0.004 eV (0.6% of their mean size), and by at most 0.03."], "outcome": "The top is a saddle that was converged on DFT's forces, with a negative curvature along its mode. DFT relaxations from its two sides gave the structures before and after it. Those could stop at 0.05 eV/Å, so either may be a shelf and no true minimum.", "top_above_the_reactants_eV": {"rev-vdW-DF2": 0.82, "r²SCAN+rVV10": 0.89, "optB88-vdW": 0.8, "RPBE": 0.65, "range": "0.24 eV, 30% of their mean size (0.09 eV without RPBE)"}, "reaction_energy_eV": {"rev-vdW-DF2": 0.42, "r²SCAN+rVV10": 0.52, "optB88-vdW": 0.46, "RPBE": 0.28, "range": "0.24 eV, 57% of their mean size (0.10 eV without RPBE)", "signs": "agree"}, "rates": {"about": "By transition-state theory, at kT/h over the highest in free energy of the top and the two sides, with no tunnelling, diffusion or count of equivalent paths. Where two fragments meet, a constant is per site, and is to be multiplied by both coverages. The adsorbate's atoms vibrate harmonically on a rigid slab, with imaginary modes and those under 50 cm⁻¹ raised to that, which understates the entropy of what is loosely bound.", "°C": [200, 300, 400], "forward": {"rev-vdW-DF2_zero_point_change_to_the_top_eV": -0.04, "rev-vdW-DF2_prefactor_over_the_top_at_300_°C_per_s": "5.2e+13", "log10_rate_constant_per_s": {"rev-vdW-DF2": [5.3, 6.9, 7.9], "r²SCAN+rVV10": [4.6, 6.3, 7.4], "optB88-vdW": [5.5, 7.0, 8.1], "RPBE": [7.1, 8.3, 9.2], "range": [2.5, 2.0, 1.8], "range_without_RPBE": [0.9, 0.7, 0.7]}}, "backward": {"rev-vdW-DF2_zero_point_change_to_the_top_eV": 0.0, "rev-vdW-DF2_prefactor_over_the_top_at_300_°C_per_s": "4.4e+12", "log10_rate_constant_per_s": {"rev-vdW-DF2": [8.4, 9.2, 9.7], "r²SCAN+rVV10": [8.7, 9.4, 9.9], "optB88-vdW": [9.1, 9.7, 10.2], "RPBE": [8.6, 9.4, 9.9], "range": [0.7, 0.5, 0.5], "range_without_RPBE": [0.7, 0.5, 0.5]}}}, "in_rev-vdW-DF2": {"apart": {"SiFN(CH3)2*": "N to 1 Si; Si to 2 Si and 1 Ti", "SiN(CH3)2*": "Si to 3 Si and 2 Ti", "F*": "F to 1 Si"}, "along_the_path": {"before": {"eV_against_the_top_on_the_structures_mesh": -0.73, "parting_Si10–F11_Å": 1.64, "bonded": "Si to 2 Si and 1 Ti"}, "top": {"eV_against_the_top_on_the_structures_mesh": 0.0, "parting_Si10–F11_Å": 2.34, "bonded": "Si to 2 Si and 1 Ti; F to 1 Si"}, "after": {"eV_against_the_top_on_the_structures_mesh": -0.37, "parting_Si10–F11_Å": 3.5, "bonded": "Si to 2 Si and 1 Ti; F to 1 Si"}}, "at_the_top": {"bonds_to_the_slab_Å": {"Si10–Ti(s)": [2.34], "Si10–Si(s)": [2.59, 2.67], "F11–Si(s)": [1.75]}, "own_bonds_Å": {"C1–N5": 1.46, "N5–C6": 1.47, "N5–Si10": 1.7}, "bader_charge_e": -0.61, "bader_charges_e": {"C1": 0.35, "N5": -1.47, "C6": 0.32, "Si10": 0.94, "F11": -0.88}, "work_function_eV": {"clean": 4.68, "with_it": 4.03}, "d_band_centre_of_the_bonded_atoms_when_clean_eV": 1.13, "largest_move_of_a_slab_atom_Å": 0.22, "wavenumbers_cm-1": "118i 15 53 67 97 132 146 174 199 218 277 308 394 464 694 970 1048 1072 1122 1140 1275 1398 1414 1422 1441 1442 1465 2902 2910 2956 2963 2991 3081", "structure_Å": "C1 0.00 0.00 3.74; H2 -0.11 0.47 4.73; H3 -0.90 -0.57 3.51; H4 0.86 -0.69 3.78; N5 0.24 1.02 2.73; C6 1.43 1.83 2.98; H7 1.33 2.36 3.95; H8 2.33 1.19 3.02; H9 1.58 2.58 2.19; Si10 -0.52 1.27 1.23; F11 -2.26 -0.18 1.83; Ti(s) -1.08 1.85 -0.97; Si(s) 0.92 0.32 -0.71; Si(s) -2.65 0.06 0.14"}}, "run_times": ["a search for a fragment's poses with the learned potential PET-MAD (83 atoms): 853 s on 16 vCPUs (AMD EPYC).", "a search for a step's saddles with the learned potential PET-MAD (83 atoms): 376 s on 16 vCPUs (AMD EPYC).", "rev-vdW-DF2 search for a saddle and its ends in our DFT code, with the learned potential PET-MAD choosing the steps, 2 runs (83 atoms): 1,423 to 3,208 s each on 16 vCPUs (Intel Xeon).", "rev-vdW-DF2 relaxation of a slab in our DFT code (72 atoms): 25 s on 16 vCPUs (AMD EPYC).", "rev-vdW-DF2 single point on a slab in our DFT code, with a search for lower electronic states, 3 runs (72 to 83 atoms): 14 to 354 s each on 16 vCPUs (AMD EPYC, Intel Xeon).", "r²SCAN+rVV10 single point on a slab in our DFT code, with a search for lower electronic states, 2 runs (72 to 83 atoms): 85 to 228 s each on 16 vCPUs (AMD EPYC, Intel Xeon).", "optB88-vdW single point on a slab in our DFT code, with a search for lower electronic states, 2 runs (72 to 83 atoms): 27 to 44 s each on 16 vCPUs (AMD EPYC).", "RPBE single point on a slab in our DFT code, with a search for lower electronic states, 2 runs (72 to 83 atoms): 19 to 46 s each on 16 vCPUs (AMD EPYC, Intel Xeon).", "searches for saddles and their ends with a learned potential, and not DFT (83 atoms): 28 s on one shared H100.", "rev-vdW-DF2 force constants of an adsorbate by finite differences in our DFT code, 2 runs (83 atoms): 381 to 834 s each on 16 vCPUs (AMD EPYC, Intel Xeon)."]}